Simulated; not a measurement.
{"formula": "Li2GeO3", "space_group": "Cmc2_1", "property": "the electronic and static permittivities, Born charges and optical vibrations at Γ", "method": {"name": "the dielectric response, starting from the crystal as relaxed in PBE0", "program": "our DFT code", "run_in": "PBE0", "as_run": ["Our DFT code calculated the response to a field and the vibrations at Γ by perturbation theory in PBE0, for the relaxed crystal. The force constants come from a coarser k-mesh than usual, and are corrected by the change that r²SCAN shows between the two."], "by_quantity": ["birefringence: PBE0, of the electrons alone, at long wavelengths; in size", "refractive index: PBE0, of the electrons alone, at long wavelengths"], "in_general": "Perturbation theory gives the electronic permittivity and, except in most magnets, the Born charges. Where it can't take the ground state's functional, another stands in. Harmonic vibrations give the ions' part. Against measurements, r²SCAN's electronic permittivity was typically 5% off (HSE06's 2%), at worst 31% high or 66% low, and the top frequency 3%. Across 120 crystals, r²SCAN's static permittivity was typically 4% off below 20, and 21% above. Our DFT code gives the electrons' response and force constants. A repeat uses VASP. Our own scripts take slopes where runs give only forces or Berry phases, impose symmetry and sum rules, find the modes, and apply Gonze and Lee's formulas."}, "notes": ["Our DFT code calculated the response to a field and the vibrations at Γ by perturbation theory in PBE0, for the relaxed crystal. The force constants come from a coarser k-mesh than usual, and are corrected by the change that r²SCAN shows between the two."], "structure": {"cell": {"a": 9.601, "b": 5.461, "c": 4.859}, "sites": [["Li", "8b", 0.1766, 0.1564, 0], ["Ge", "4a", 0, 0.3214, 0.4888], ["O", "4a", 0, 0.3675, 0.8578], ["O", "8b", 0.1527, 0.1819, 0.3962]], "relaxed_in": "PBE0", "starting_structure": "a measured one from the Crystallography Open Database"}, "values": {"electronic_permittivity": 2.75, "static_permittivity": 6.5, "refractive_index": 1.66, "birefringence": 0.031, "lowest_optical_vibration_at_Γ_in_cm⁻¹": 158, "highest_vibration_at_Γ_without_the_longitudinal_shift_in_cm⁻¹": 821, "highest_vibration_at_Γ_with_the_longitudinal_shift_in_cm⁻¹": 913}, "notes_on_the_results": {"notes": ["Electronic permittivity ε∞, with the ions held: 2.73 along a, 2.72 along b and 2.82 along c, with a mean of 2.75. Well below the gap and above the vibrations, the mean gives a refractive index of 1.660, and the birefringence is 0.031.", "Born charges in e, as means over directions: Li +1.05, Ge +3.07 (principal values +2.79, +3.04 and +3.37), O1 −1.85 (principal values −2.76, −1.58 and −1.20), O2 −1.66 (principal values −2.02, −1.49 and −1.46). For a shift and a field along c they are +1.03, +3.37, −2.41 and −1.51.", "Static permittivity, with the ions free and the cell held: 5.97 along a, 6.05 along b and 7.46 along c, with a mean of 6.49. Of the 3.74 that the ions add to the mean, 0.67 comes from the vibration at 334 cm⁻¹ (kinetic energy 65% Li, 21% O and 13% Ge), 0.43 from that at 352 cm⁻¹ (89% Li and 11% O) and 0.42 from that at 488 cm⁻¹ (72% Li and 27% O). The lowest vibration that adds 0.1 or more is at 247 cm⁻¹ (82% O and 17% Li), and adds 0.16. The polar vibrations' mean frequency, weighted by what each adds and taken over inverse squares, is 394 cm⁻¹.", "Optical vibrations at Γ, without the longitudinal shift, run from 158 to 821 cm⁻¹, and number 33. The lowest one's kinetic energy is 62% Ge and 32% O, and the highest one's 91% O. With the field that a long polar wave brings, the highest frequency in any direction is 913 cm⁻¹, and that vibration's kinetic energy is 75% O and 20% Ge."]}, "run_times": {"this_calculation": ["Our DFT code, PBE0 DFPT Γ-point phonons with their ground state (12 atoms, 36 k-points): 6.7 min on 16 vCPUs (Intel Xeon).", "Our DFT code, r²SCAN DFPT Γ-point phonons with their ground state, 2 runs (12 atoms): 97 s (96 k-points) and 1.7 min (36 k-points) on 16 vCPUs (Intel Xeon).", "Our DFT code, PBE0 single point (12 atoms, 3×3×3 k-mesh): 20 s on 16 vCPUs (Intel Xeon).", "Our DFT code, PBE0 DFPT permittivity and Born charges with their ground state, 2 runs (12 atoms): 62 s (3×3×3 k-mesh) and 7.7 min (90 k-points) on 16 vCPUs (AMD EPYC).", "Together these used 5.1 vCPU-hours."]}}